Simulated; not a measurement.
{"formula": "IrGa", "space_group": "Pm-3m", "property": "electron–phonon coupling and superconductivity", "method": {"name": "An attempt at harmonic phonons and their coupling to the electrons by linear response in r²SCAN, without spin–orbit coupling, and then at the isotropic Eliashberg equations, with an assumed μ* of 0.13, the conventional value (arXiv:cond-mat/9604124), which we take at the phonons' root mean square energy", "program": "dft", "known_error": "In our tests, several metals that have been made had an imaginary phonon in PBEsol, and of the 48 that didn't, three had one in r²SCAN."}, "notes": ["The DFT code relaxed the crystal again in r²SCAN, where its volume is the same. Linear response gave its harmonic phonons and their coupling to the electrons, on a mesh that stands for a supercell 21 Å wide. The electrons' smearing of 0.4 eV, with which the phonons were calculated, can hide a weak charge-density wave. For the sums over the Fermi surface, the phonons and their coupling were interpolated onto a much denser mesh.", "Spin–orbit coupling is left out, which may matter with Ir.", "The remaining notes are on the crystal's structure and ground state.", "A real form can lie above another if it is made at high pressure or temperature. DFT can also misrank two forms, as r²SCAN puts rutile above anatase, and hcp Co above bcc."], "caution": "Some of these results are doubtful; see the notes after them.", "values": {"electron_phonon_coupling_lambda": null, "superconducting_temperature_K": null}, "structure": {"cell": {"a": 3.026}, "sites": [["Ir", "1a", 0, 0, 0], ["Ga", "1b", 0.5, 0.5, 0.5]], "relaxed_in": "r²SCAN", "starting_structure": "a measured one from the Crystallography Open Database"}, "ground_state": {"method": "r²SCAN", "program": "dft", "energy_above_hull_meV_per_atom": 11, "magnetic_order": "none"}, "notes_on_the_results": {"notes": ["No value is given. Its phonons are real at the calculated wavevectors but come out imaginary between them, as they do in a crystal that is nearly unstable, or on a mesh that is too coarse. One such is 0.3i meV, which may be a real instability or the interpolation's fault. There were 6 runs, in which the phonons' mesh, the k-points and the Fermi surface's mesh stood for supercells of the following widths. At 13, 39 and 103 Å, some phonons came out imaginary between the calculated wavevectors, and λ was 0.21. At 15, 45 and 115 Å, the same happened. At 17, 34 and 111 Å, some phonons came out imaginary between the calculated wavevectors. At 21, 42 and 115 Å, some phonons came out imaginary between the calculated wavevectors, and λ was 0.22. At 26, 52 and 115 Å, some phonons came out imaginary between the calculated wavevectors. At 30, 60 and 111 Å, the same happened. No larger mesh was tried, by our limits on a calculation's memory and time. The last run that gave numbers is the one at 21, 42 and 115 Å.", "The run's numbers follow all the same. They may be far off.", "Coupling: λ = 0.22, with 0.23 states per eV per atom at r²SCAN's Fermi level. The density of states is averaged over much less than 0.1 eV, and a mean over that range differs from it. The phonons that couple have a logarithmic mean of 8.1 meV and a root mean square of 12.2 meV, so λ⟨ω²⟩ = 33 meV². That product goes inversely as the mass of the atoms that move, so it weighs light atoms most, and compares the strength of scattering only between crystals of like masses. The highest phonon is 31.5 meV.", "Phonons under 10.5 meV give half of λ. By wavevector, the 14% of the zone that couples most strongly gives half. The three lowest of the 6 branches give 91%. By the atoms that move, Ir gives 0.18 and Ga gives 0.04.", "Transition: the isotropic Eliashberg equations give none down to 0.1 K with an assumed repulsion of μ* = 0.13, or even 0.10.", "The coupling makes the electrons 1 + λ = 1.22 times as heavy, and with that their heat capacity over the temperature is γ = 1.32 mJ/(mol K²) per formula unit. The bands alone give a plasma energy of E = 4.9 eV and a Fermi speed of v = 0.74 × 10⁶ m/s, in the mean over directions. With no isotropic transition, no gap, penetration depth or coherence length is given.", "With an eighth of the points on the mesh for the Fermi surface, λ comes out within 1%. The full mesh's density of states is within 3% of the converged one. These numbers are from the run at 21, 42 and 115 Å. The usual correction of the interpolated phonons, from a finer mesh of k-points, couldn't be had, so they are interpolated plainly, which can put λ a fifth or more off.", "The remaining notes are on the crystal's structure and ground state.", "The crystal lies 11 meV per atom above another structure of this formula, one built by analogy with a form of ZrIr, in space group C2/m."]}, "run_times": {"this_property": ["r²SCAN single point (2 atoms, 500 k-points): 4 s on 4 vCPUs (AMD EPYC).", "r²SCAN relaxation, 2 runs (2 atoms): 6 s (3,456 k-points, 2 steps) and 10 s (8,788 k-points, 4 steps) on 4 vCPUs (AMD EPYC).", "r²SCAN DFPT electron–phonon coupling with its ground state, Boltzmann resistivity and Eliashberg equations, 2 runs (2 atoms): 1.8 min (15×15×15 k-mesh, 5×5×5 q-mesh, 38×38×38 fine k- and q-mesh) and 2.4 min (1,458 k-points, 54-point q-mesh, 27,648-point fine k- and q-mesh) on 16 vCPUs (AMD EPYC).", "r²SCAN DFPT electron–phonon coupling with its ground state, Boltzmann resistivity and Eliashberg equations (2 atoms, 14×14×14 k-mesh, 7×7×7 q-mesh, 38×38×38 fine k- and q-mesh): 2.0 min on 60 vCPUs (Intel Xeon).", "r²SCAN DFPT electron–phonon coupling with its ground state, Boltzmann resistivity and Eliashberg equations, completed despite an imaginary phonon (2 atoms, 1,024 k-points, 128-point q-mesh, 35,152-point fine k- and q-mesh): 1.8 min on 16 vCPUs (AMD EPYC).", "r²SCAN DFPT electron–phonon coupling with its ground state, Boltzmann resistivity and Eliashberg equations, completed despite an imaginary phonon, 2 runs (2 atoms): 1.8 min (4,000 k-points, 500-point q-mesh, 42,592-point fine k- and q-mesh) and 3.5 min (5,488 k-points, 686-point q-mesh, 35,152-point fine k- and q-mesh) on 60 vCPUs (AMD EPYC).", "Together these used 8.9 vCPU-hours."]}}